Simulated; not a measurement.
{"formula": "CaGa2O4", "space_group": "Pbcm", "property": "elastic stiffness", "method": {"name": "r²SCAN, from the stresses under strains of about 1% with the atoms relaxed, at 0 K", "program": "dft", "known_error": "In our tests of r²SCAN on semiconductors and insulators without moments, the bulk modulus was typically 6% from the measured one (167 crystals), and the shear modulus 4%, mostly too high (57)."}, "notes": ["The constants are the independent ones, in Voigt's notation, with x along a and y in the plane of a and b.", "The first three moduli are a polycrystal's, as Hill's means of Reuss's and Voigt's bounds, and they give the sound speeds and the Debye temperature. The hydrostatic bulk modulus is a single crystal's, in the limit of zero pressure. The minimum conductivity is Cahill's estimate of what vibrations alone would carry in the same solid fully disordered, at high temperature, and isn't the crystal's.", "An elastically stable crystal can still have unstable vibrations.", "The remaining notes are on the crystal's structure and ground state.", "The gap in r²SCAN is typically 20 to 30% too narrow, by our tests."], "caution": "Some of these results are doubtful; see the notes after them.", "values": {"bulk_modulus_GPa": 86.3, "shear_modulus_GPa": 61.3, "young_modulus_GPa": 149, "poisson_ratio": 0.21, "elastically_stable": true, "elastic_constants_GPa": {"C11": 86.1, "C12": 19.5, "C13": 58.1, "C22": 220, "C23": 86.8, "C33": 293, "C44": 90.4, "C55": 52.2, "C66": 44.6}, "density_g_per_cm3": 4.91, "hydrostatic_bulk_modulus_GPa": 69.4, "bulk_modulus_bounds_GPa": [69.4, 103], "shear_modulus_bounds_GPa": [56.2, 66.4], "universal_anisotropy_index": 1.4, "bulk_over_shear_modulus": 1.41, "young_moduli_along_x_y_z_GPa": [74.5, 194, 228], "linear_compressibilities_along_x_y_z_per_TPa": [10.6, 3.5, 0.27], "longitudinal_sound_speed_km_per_s": 5.85, "transverse_sound_speed_km_per_s": 3.53, "mean_sound_speed_km_per_s": 3.91, "debye_temperature_K": 511, "minimum_lattice_thermal_conductivity_W_per_m_K": 1.4}, "structure": {"cell": {"a": 3.399, "b": 10.485, "c": 9.242}, "sites": [["Ca", "4d", 0.1665, 0.1495, 0.25], ["Ga", "8e", 0.48, 0.6135, 0.5722], ["O", "4c", 0.2242, 0.25, 0], ["O", "4d", 0.3057, 0.8253, 0.25], ["O", "8e", 0.2948, 0.5476, 0.1039]], "relaxed_in": "r²SCAN", "starting_structure": "a calculated one from the Alexandria database"}, "ground_state": {"method": "r²SCAN", "program": "dft", "energy_above_hull_meV_per_atom": 77, "magnetic_order": "none"}, "notes_on_the_results": {"notes": ["The crystal is so anisotropic that its polycrystal's bulk modulus, and what follows from that, is only a rough guide.", "The remaining notes are on the crystal's structure and ground state.", "The crystal lies 77 meV per atom above another structure of this formula, a measured one (COD 2002270) in space group Pna2_1."]}, "run_times": {"this_property": ["r²SCAN relaxation in a fixed cell for the elastic constants, 7 runs (28 atoms, 72 k-points): from 16 s (1 step) to 59 s (6 steps) on 16 vCPUs, summing to 4.0 min."]}}